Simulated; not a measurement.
{"formula": "Ca6In5Ge", "space_group": "Cmmm", "property": "orbital make-up of the electronic states", "method": {"name": "r²SCAN, with Löwdin's projections of the states", "program": "our DFT code", "known_error": "In our tests on 61 crystals, our DFT code and VASP agreed within 0.05 eV on a centre and 1 point on a share nine times in ten, but another choice of orbitals often changes a share by 10 to 60% of itself, and typically moves a centre by 0.1 eV, or by 0.3 for an early metal's d and 0.7 for a metal's p."}, "notes": ["Our DFT code projects the states on free atoms' orbitals, made orthogonal by Löwdin's method, and our own script averages over energy, so counts and shares are approximate.", "A shell's centre is the mean energy of the middle 80% of its filled states, over all its element's atoms, and its marks are the means around their 10% and 90% points. Its count includes its share of the bonds, so a formally empty shell has one too.", "Energies are from the Fermi level, and states are counted down to −17 eV. A shell may have gaps between its marks, so its centre is a mean and needn't be a level. Weight in a distant band can pull a mark far out, and the centre too.", "Densities of states are of both spins, and are converged to about 5%, except beside narrow peaks and in dips. Those at the Fermi level are averaged over about 0.1 eV, so beside a steep edge they take in its tail.", "The rest of the states lies in shells that aren't named, such as most elements' outer s, or in no orbital, as between the atoms. Most metals' empty p shells aren't projected on, so their neighbours' counts and shares take in part of that weight.", "The empty d shell of Ca is projected on for the shares, and not for the counts.", "The d shell of Ca is wide enough to take in part of the neighbours' states, so its weight at the Fermi level can be too high.", "These states are calculated without spin–orbit coupling, which would split In 5p."], "structure": {"cell": {"a": 5.413, "b": 16.436, "c": 7.388}, "sites": [["Ca", "4k", 0, 0, 0.2642], ["Ca", "8n", 0, 0.3426, 0.2554], ["In", "2b", 0.5, 0, 0], ["In", "4i", 0, 0.1728, 0], ["In", "4j", 0, 0.1807, 0.5], ["Ge", "2c", 0.5, 0, 0.5]], "relaxed_in": "r²SCAN", "starting_structure": "a calculated one from the Alexandria database"}, "values": {"filled_shells": {"In 5s": {"electrons_per_atom": 1.6, "centre_eV": -5.32, "lower_mark_eV": -6.7, "upper_mark_eV": -2.4}, "In 5p": {"electrons_per_atom": 2.7, "centre_eV": -1.66, "lower_mark_eV": -4.6, "upper_mark_eV": -0.4}, "Ge 4s": {"electrons_per_atom": 1.7, "centre_eV": -8.0, "lower_mark_eV": -8.4, "upper_mark_eV": -4.9}, "Ge 4p": {"electrons_per_atom": 3.8, "centre_eV": -1.69, "lower_mark_eV": -3.2, "upper_mark_eV": -0.5}}, "states_at_the_fermi_level_per_eV_per_atom": 0.4, "mean_states_per_eV_per_atom_in_ranges_from_the_fermi_level": {"−1.5 to 0 eV": 0.55, "−0.3 to 0 eV": 0.44, "0 to 0.3 eV": 0.33, "0 to 1.5 eV": 0.46}, "shares_at_the_fermi_level_percent": {"In 5p": 47, "Ca 3d": 33, "Ge 4p": 11, "In 5s": 5, "Ge 4s": 1, "the rest": 4}, "states_at_the_fermi_level_per_eV_per_atom_of_its_element": {"Ca 3d": 0.26, "In 5s": 0.046, "In 5p": 0.45, "Ge 4s": 0.03, "Ge 4p": 0.51}}, "ground_state": {"method": "r²SCAN", "program": "our DFT code", "energy_above_hull_meV_per_atom": 49, "magnetic_order": "none"}, "notes_on_the_results": {"notes": ["Within 1.5 eV of the Fermi level the density of states, per eV and atom and averaged over about 0.1 eV, is highest (0.85) at the lower end of that range. Within 1.5 eV of the Fermi level it is lowest (0.31) at +0.25 eV."]}, "run_times": {"this_property": ["Our DFT code, r²SCAN single point with density of states, 2 runs (12 atoms, 245 k-points, 1,521-point k-mesh for the density of states): 41 to 43 s each on 16 vCPUs (AMD EPYC).", "Of these, the runs added for the analysis of the shells (methods run: r²SCAN) used 11 vCPU-minutes.", "Of these, the runs added for the analysis of the Fermi level (methods run: r²SCAN) used 11 vCPU-minutes.", "A calculation may also rest on runs that weren't added for it."]}}